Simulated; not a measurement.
{"formula": "LiBaZr2F11", "space_group": "I4/m", "property": "Seebeck coefficient against doping and temperature", "of": {"carriers": "holes"}, "method": {"name": "Boltzmann equation at a constant relaxation time, on r²SCAN's bands with spin–orbit coupling", "program": "The DFT code and BoltzTraP2 26.3.1", "known_error": "In our only tests with gaps over 1 eV in r²SCAN, on three oxides and TiCoSb, whose gaps reach 2.2 eV, it fell short of all 14 measured coefficients, typically by a third."}, "notes": ["BoltzTraP2 interpolated the bands from 21 k-points that symmetry leaves distinct, and misses further points near the edges by about 1 meV.", "Each mass is that of one parabolic band with as many holes and the same conductivity or Seebeck coefficient.", "The values without an axis are for grains of all orientations side by side.", "While one sign of carrier conducts, the coefficient depends on how the relaxation time changes with energy, and not on its length. The second set of values has scattering in proportion to the density of states, which in doped crystals missed measurements by more, nearly always falling short, and sometimes had the wrong sign.", "Doping only moves the Fermi level in the static crystal's bands, which is crude at 10²¹ per cm³. Phonon drag and polarons are left out, and whether the crystal can be so doped or so heated isn't calculated.", "The remaining notes are on the crystal's structure and ground state.", "The gap of a halide in r²SCAN is typically 25 to 35% too narrow, by our tests."], "caution": "Some of these results are doubtful; see the notes after them.", "values": {"net_doping_per_cm3": [1e+18, 1e+19, 1e+20, 1e+21], "seebeck_coefficient_microvolt_per_K": {"300 K": [730, 532, 333, 129], "600 K": [779, 581, 382, 182], "900 K": [821, 623, 424, 226]}, "seebeck_coefficient_with_scattering_by_density_of_states_microvolt_per_K": {"300 K": [712, 514, 315, 114], "600 K": [774, 575, 377, 179], "900 K": [814, 615, 417, 219]}, "seebeck_coefficient_by_axis_microvolt_per_K": {"a": {"300 K": [735, 537, 338, 139], "600 K": [795, 597, 399, 201], "900 K": [839, 641, 442, 245]}, "c": {"300 K": [727, 529, 329, 122], "600 K": [766, 568, 369, 166], "900 K": [804, 605, 407, 207]}}, "conductivity_over_relaxation_time_1e18_per_ohm_m_s": {"300 K": [0.0031, 0.031, 0.31, 2.5], "600 K": [0.0016, 0.016, 0.15, 1.3], "900 K": [0.00092, 0.0091, 0.091, 0.82]}, "conductivity_over_relaxation_time_by_axis_1e18_per_ohm_m_s": {"a": {"300 K": [0.0019, 0.019, 0.19, 1.6], "600 K": [0.0011, 0.011, 0.1, 0.94], "900 K": [0.00068, 0.0068, 0.067, 0.62]}, "c": {"300 K": [0.0055, 0.054, 0.54, 4.4], "600 K": [0.0025, 0.025, 0.25, 2.1], "900 K": [0.0014, 0.014, 0.14, 1.2]}}, "fermi_level_below_the_valence_band_top_eV": {"300 K": [-0.18, -0.12, -0.06, 0.01], "600 K": [-0.4, -0.29, -0.17, -0.04], "900 K": [-0.65, -0.47, -0.3, -0.11]}, "conductivity_mass_in_electron_masses": {"300 K": [9.0, 9.1, 9.2, 11], "600 K": [18, 18, 18, 21], "900 K": [31, 31, 31, 34]}, "seebeck_mass_in_electron_masses": {"300 K": [6.3, 6.3, 6.1, 4.9], "600 K": [4.6, 4.6, 4.5, 4.1], "900 K": [4.2, 4.2, 4.2, 4.0]}, "highest_power_factor_over_relaxation_time_1e10_W_per_m_K2_s": {"300 K": 5.2, "600 K": 4.5, "900 K": 4.2}, "doping_at_that_power_factor_per_cm3": {"300 K": 5e+20, "600 K": 8e+20, "900 K": 1e+21}, "seebeck_coefficient_at_that_power_factor_microvolt_per_K": {"300 K": 195, "600 K": 199, "900 K": 226}, "gap_of_these_bands_eV": 6.72}, "structure": {"cell": {"a": 8.182, "c": 11.259}, "sites": [["Li", "4d", 0, 0.5, 0.25], ["Ba", "4e", 0, 0, 0.1943], ["Zr", "8h", 0.2145, 0.3618, 0], ["F", "4c", 0, 0.5, 0], ["F", "8h", 0.118, 0.8116, 0], ["F", "16i", 0.0726, 0.2062, 0.3951], ["F", "16i", 0.1104, 0.3246, 0.1642]], "relaxed_in": "r²SCAN", "starting_structure": "a measured one from the Crystallography Open Database"}, "ground_state": {"method": "r²SCAN", "program": "dft", "energy_above_hull_meV_per_atom": 0, "magnetic_order": "none"}, "notes_on_the_results": {"notes": ["The holes are so heavy that they may hop rather than move in bands, which the calculation assumes.", "The bands have a gap of 6.72 eV, against a gap of 6.72 eV without spin–orbit coupling.", "Within 0.3 eV of their top, the valence bands have maxima at the zone-boundary point k = (0.5, 0.5, 0) (one valley), at Γ (one valley, 0.10 eV lower), at a point near k = (0.17, 0.19, 1) (one valley, 0.20 eV lower) and at Γ (one valley, shared by 3 bands, 0.25 eV lower). Here k is in the reciprocal axes of the conventional cell. Valleys with a barrier of under 15 meV between them count as one.", "The highest power factor is sought among the dopings of 10¹⁷ to 10²¹ per cm³ that give the coefficient the carriers' own sign, and leave the Fermi level within 0.5 eV of the gap. At 900 K it is still rising at one of those limits."]}, "run_times": {"this_property": ["r²SCAN+SOC single point with band energies, 2 runs (30 atoms, 3×3×3 k-mesh): 31 s (bands at 21 k-points) and 59 s (bands at 28 k-points) on 16 vCPUs (Intel Xeon).", "BoltzTraP2, band interpolation and Boltzmann transport (30 atoms, 36 bands, 21 irreducible k-points): 7 s on 4 vCPUs (AMD EPYC).", "BoltzTraP2, band interpolation and search for valleys (30 atoms, 36 bands, 21 irreducible k-points): 3 s on 4 vCPUs (AMD EPYC).", "Together these used 25 vCPU-minutes."]}}